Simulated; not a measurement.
{"formula": "RbAs4F13", "space_group": "I-4", "property": "spin–orbit splittings at the band edges", "method": {"name": "r²SCAN with spin–orbit coupling", "program": "dft", "known_error": "In our tests on 11 semiconductors with no atom heavier than tellurium, r²SCAN's split-off energies were typically 5% under the measured ones (in Carrier and Wei, arXiv:cond-mat/0403409), while its gaps are usually too narrow, and its spin splittings have had only one test against measurement (Sakano et al., arXiv:1205.3005)."}, "notes": ["The bands, and so the gap, were made self-consistent with spin–orbit coupling, with no atom moved.", "Coordinates of k are in the reciprocal axes of the conventional cell.", "The remaining notes are on the crystal's structure and ground state.", "The gap of a halide in r²SCAN is typically 25 to 35% too narrow, by our tests."], "values": {"r²SCAN_gap_without_the_coupling_eV": 5.92, "r²SCAN_gap_with_the_coupling_eV": 5.91, "valence_top_at": "Γ", "conduction_bottom_at": "near k = (0, 0, 0.71)", "valence_spin_splitting_meV": 0, "valence_spin_splitting_coefficient_α_eV_Å": "under 0.05", "conduction_spin_splitting_meV": 0}, "structure": {"cell": {"a": 9.47, "c": 6.466}, "sites": [["Rb", "2a", 0, 0, 0], ["As", "8g", 0.0107, 0.3026, 0.4885], ["F", "2c", 0, 0.5, 0.25], ["F", "8g", 0.0746, 0.1617, 0.6468], ["F", "8g", 0.0885, 0.6473, 0.9202], ["F", "8g", 0.1072, 0.2358, 0.2804]], "relaxed_in": "r²SCAN", "starting_structure": "a guess, made by putting other elements into another crystal's structure, and relaxing or resizing it with learned potentials"}, "ground_state": {"method": "r²SCAN", "program": "dft", "energy_above_hull_meV_per_atom": 0, "magnetic_order": "none"}, "notes_on_the_results": {"notes": ["Without the coupling, the valence edge at Γ has three levels within 282 meV. With it, the second pair of levels there lies 275 meV lower than the first, and the third 290 meV lower. The closest fit to one threefold level has a split-off energy of 22 meV. That doesn't count as a value, since unrelated levels can fit so small an energy by chance.", "Without the coupling, the conduction edge isn't a threefold level that lies clear of the other bands, so it gets no split-off energy.", "Spins at the valence edge: the band's two branches lie within 1 meV of each other. Near Γ they have no splitting that is linear in k, or one with a coefficient under 0.05 eV Å. The fit gives about 0.024, which is too small to be resolved here.", "Spins at the conduction edge: the band's two branches lie within 1 meV of each other. The edge is a valley away from the k-points at which time reversal makes them meet, so it has no linear coefficient. Of such points the band comes nearest to the edge at the zone-boundary point k = (1, 0, 0), 6.4 meV higher, near which its branches part by 2αk, with α of 0.06 eV Å across [0 0 1] and next to nothing along it."]}, "run_times": {"this_property": ["r²SCAN+SOC single point with band energies (18 atoms, 32 k-points, with a search for the band edges over many further k-points): 72 s on 16 vCPUs (Intel Xeon)."]}}